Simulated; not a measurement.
{"formula": "Hf4TiN4", "space_group": "I4/m", "property": "vacancy", "of": {"defect": "Ti vacancy", "charge": 0}, "method": {"name": "r²SCAN supercell, relaxed in a fixed cell", "program": "dft", "known_error": "In 25 pure metals the vacancy's energy was 0.3 eV from the measured one on average and up to 1.1 eV off; no alloy or metallic compound was checked, and of magnetic compounds only two oxides, whose O vacancies were 0.3 and 0.9 eV too high."}, "notes": ["It is in a ferromagnetic supercell of 72 atoms that repeats every 9.9 Å.", "In the compound the chemical potential of Ti is at most its element's, and wherever it is lower, the vacancy costs less by as much.", "The values leave out spin–orbit coupling."], "caution": "The crystal's structure or ground state is in some doubt; see the notes after the results.", "structure": {"cell": {"a": 7.014, "c": 4.55}, "sites": [["Hf", "8h", 0.1961, 0.3943, 0], ["Ti", "2a", 0, 0, 0], ["N", "8h", 0.0979, 0.7018, 0]], "relaxed_in": "r²SCAN", "starting_structure": "a calculated one from the Alexandria database"}, "values": {"formation_energy_with_its_atom_put_in_its_element_eV": 2.34, "the_same_with_no_atom_moved_eV": 2.77, "element_as": "ω-Ti (space group P6/mmm, lower in r²SCAN than its usual form)", "change_of_net_moment_muB": -0.5}, "ground_state": {"method": "r²SCAN", "program": "dft", "energy_above_hull_meV_per_atom": 53, "magnetic_order": "ferromagnetic", "kind_of_order_is_decided_in_this_method": false}, "notes_on_the_results": {"notes": ["Relaxing moves the nearest atoms: 4 N by 0.08 Å outwards.", "A learned potential (PET-OMat) gave DFT its first guess, and found no other low minimum by pushing the atoms around this vacancy.", "The remaining notes are on the crystal's structure and ground state.", "The magnetic order is undecided, since the lowest states are too close to rank with confidence. DFT often gives a metal weak moments that the real one lacks, so this one's may not be real."]}, "run_times": {"this_property": ["The learned potential PET-OMat, relaxations of a supercell with a vacancy (71 atoms, 1 defect position): 26 s on 16 vCPUs (AMD EPYC).", "r²SCAN relaxation in a fixed cell, 2 runs (16 k-points, spin-polarised): 58 s (71 atoms, 5 steps) and 82 s (72 atoms, 4 steps) on 16 vCPUs (AMD EPYC).", "r²SCAN single point, 3 runs (spin-polarised): from 37 s (71 atoms, 16 k-points) to 4.2 min (71 atoms, 200 k-points) on 16 vCPUs (AMD EPYC), summing to 6.8 min.", "r²SCAN single point (9 atoms, 128 k-points, spin-polarised): 36 s on 4 vCPUs (AMD EPYC).", "Together these used 2.6 vCPU-hours.", "Its runs, timed or not, include those on the perfect crystal, but not any shared ones behind its element's energy."]}}